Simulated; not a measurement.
{"series": "the dangling bonds of one stack, in a stack of SiO₂ on diamond(111)", "what_changes": "its site", "about": "These values are gathered from the members' own records, and the series may have further members that aren't given here. A pair of members is compared in the methods that have both. The methods disagree on it if two put it in opposite orders, each by more than any stated margin, and it's otherwise too close to tell if one is within that margin. Signs are counted likewise. A percentage is null where the mean size is within the margin. Agreement between methods doesn't show that they're right.", "quantities": [{"quantity": "the level +1/0, in eV over the valence edge of diamond", "methods_and_checks": ["Plane-wave PAW DFT, with waves that fade out about a cutoff of 510 eV and end at 561, the one k-point (¼, ¼, ¼) and 0.01 eV of Gaussian smearing. The meta-GGA r²SCAN and the screened hybrid HSE06 each relaxed all the atoms, at a fixed lattice. Each cell is a periodic stack of 200 to 350 atoms or so, and a charge's images are corrected for in a model of layered dielectrics. Each charge has the lowest form that a search found near that site with the charge kept at the defect. Where a level lies outside the stack's gap, one of its charges is only metastable, and may lie several eV over a form that gives its carrier to the bands. A layer's band edges are calculated apart, in the same functional on a k-mesh, and lined up by the potential at its inner atoms. They are the bulk material's, and lack a thin layer's confinement, though a monolayer's are those of the lone sheet. A crystal's have r²SCAN's shift from spin–orbit coupling, which nothing else has, and a glass's lie in the tails of its bands. Against 10 measured levels of dangling bonds at Si and SiC under SiO₂, HSE06 was 0.58 eV off on average (28% of the gap). That failed our check, as it did no better between like cases than predicting no change. On Si its +1/0 levels were on average 0.31 eV too low (28%), and its 0/−1 levels 0.13 eV too high (12%). On SiC those of a C adatom over a second-layer C, which may not be the measured centre, were 2.01 eV too high (62%). On the hollow site, which was tried afterwards, its +1/0 level was 0.43 eV too low (13%), and its 0/−1 level 0.92 eV too high (28%). Against 46 measured levels of main-group defects in bulk crystals, placed in the middle of such stacks' channels, HSE06 gave a value for 43, and was 0.13 eV off on average (7% of the gap). That missed our marks, but beat predicting no change between like cases. Against 24 measured levels of transition metals placed likewise, HSE06 was 0.18 eV off on average (13% of the gap). That passed our check. Against 9 measured levels in insulators, which are less surely assigned, HSE06 gave a value for 7, and was 0.54 eV off on average (8% of the insulator's calculated gap), mostly too low. That missed our marks, but beat predicting no change between like cases. Against 36 measured valence offsets at insulators, HSE06 was 0.73 eV off on average (36% of their size), mostly too low. That missed our marks, but beat predicting no change between like cases. HSE06's isotropic hyperfine couplings were a median of 22% from 9 measured ones. That missed our marks, but beat predicting no change between like cases."], "members": [{"member": "a dangling bond on C, backed by three C, 0.9 Å into the diamond from interface 1, diamond(111) under SiO₂ (at H201)", "HSE06": -0.05, "HISS": 0.08, "TASK": -0.61, "r²SCAN": -0.41}, {"member": "a dangling bond on C, backed by three C, 0.9 Å into the diamond from interface 1, diamond(111) under SiO₂ (at H202)", "HSE06": 0.01, "HISS": 0.14, "TASK": -0.55, "r²SCAN": -0.39}, {"member": "a dangling bond on C, backed by three C, 0.9 Å into the diamond from interface 2, diamond(111) under SiO₂ (at H203)", "HSE06": 0.0, "HISS": 0.13, "TASK": -0.55, "r²SCAN": -0.4}], "agreement": {"margin": 0.05, "HISS against HSE06": {"on_each_member's_sign": {"agree": 0, "disagree": 0, "too_close_to_tell": 3}, "on_each_pair's_order": {"agree": 1, "disagree": 0, "too_close_to_tell": 2}, "mean_difference": 0.13, "mean_absolute_difference_as_percent_of_the_mean_size": null, "mean_absolute_difference_in_changes_between_members_as_percent_of_their_mean_size": null}, "TASK against HSE06": {"on_each_member's_sign": {"agree": 0, "disagree": 0, "too_close_to_tell": 3}, "on_each_pair's_order": {"agree": 1, "disagree": 0, "too_close_to_tell": 2}, "mean_difference": -0.557, "mean_absolute_difference_as_percent_of_the_mean_size": null, "mean_absolute_difference_in_changes_between_members_as_percent_of_their_mean_size": null}, "r²SCAN against HSE06": {"on_each_member's_sign": {"agree": 0, "disagree": 0, "too_close_to_tell": 3}, "on_each_pair's_order": {"agree": 0, "disagree": 0, "too_close_to_tell": 3}, "mean_difference": -0.387, "mean_absolute_difference_as_percent_of_the_mean_size": null, "mean_absolute_difference_in_changes_between_members_as_percent_of_their_mean_size": null}}}, {"quantity": "the level 0/−1, in eV over the valence edge of diamond", "methods_and_checks": ["Plane-wave PAW DFT, with waves that fade out about a cutoff of 510 eV and end at 561, the one k-point (¼, ¼, ¼) and 0.01 eV of Gaussian smearing. The meta-GGA r²SCAN and the screened hybrid HSE06 each relaxed all the atoms, at a fixed lattice. Each cell is a periodic stack of 200 to 350 atoms or so, and a charge's images are corrected for in a model of layered dielectrics. Each charge has the lowest form that a search found near that site with the charge kept at the defect. Where a level lies outside the stack's gap, one of its charges is only metastable, and may lie several eV over a form that gives its carrier to the bands. A layer's band edges are calculated apart, in the same functional on a k-mesh, and lined up by the potential at its inner atoms. They are the bulk material's, and lack a thin layer's confinement, though a monolayer's are those of the lone sheet. A crystal's have r²SCAN's shift from spin–orbit coupling, which nothing else has, and a glass's lie in the tails of its bands. Against 10 measured levels of dangling bonds at Si and SiC under SiO₂, HSE06 was 0.58 eV off on average (28% of the gap). That failed our check, as it did no better between like cases than predicting no change. On Si its +1/0 levels were on average 0.31 eV too low (28%), and its 0/−1 levels 0.13 eV too high (12%). On SiC those of a C adatom over a second-layer C, which may not be the measured centre, were 2.01 eV too high (62%). On the hollow site, which was tried afterwards, its +1/0 level was 0.43 eV too low (13%), and its 0/−1 level 0.92 eV too high (28%). Against 46 measured levels of main-group defects in bulk crystals, placed in the middle of such stacks' channels, HSE06 gave a value for 43, and was 0.13 eV off on average (7% of the gap). That missed our marks, but beat predicting no change between like cases. Against 24 measured levels of transition metals placed likewise, HSE06 was 0.18 eV off on average (13% of the gap). That passed our check. Against 9 measured levels in insulators, which are less surely assigned, HSE06 gave a value for 7, and was 0.54 eV off on average (8% of the insulator's calculated gap), mostly too low. That missed our marks, but beat predicting no change between like cases. Against 36 measured valence offsets at insulators, HSE06 was 0.73 eV off on average (36% of their size), mostly too low. That missed our marks, but beat predicting no change between like cases. HSE06's isotropic hyperfine couplings were a median of 22% from 9 measured ones. That missed our marks, but beat predicting no change between like cases."], "members": [{"member": "a dangling bond on C, backed by three C, 0.9 Å into the diamond from interface 1, diamond(111) under SiO₂ (at H201)", "HSE06": 3.19, "HISS": 3.73, "TASK": 2.39, "r²SCAN": 2.65}, {"member": "a dangling bond on C, backed by three C, 0.9 Å into the diamond from interface 1, diamond(111) under SiO₂ (at H202)", "HSE06": 3.21, "HISS": 3.76, "TASK": 2.41, "r²SCAN": 2.68}, {"member": "a dangling bond on C, backed by three C, 0.9 Å into the diamond from interface 2, diamond(111) under SiO₂ (at H203)", "HSE06": 3.2, "HISS": 3.74, "TASK": 2.4, "r²SCAN": 2.66}], "agreement": {"margin": 0.05, "HISS against HSE06": {"on_each_member's_sign": {"agree": 3, "disagree": 0}, "on_each_pair's_order": {"agree": 0, "disagree": 0, "too_close_to_tell": 3}, "mean_difference": 0.543, "mean_absolute_difference_as_percent_of_the_mean_size": 17.0, "mean_absolute_difference_in_changes_between_members_as_percent_of_their_mean_size": null}, "TASK against HSE06": {"on_each_member's_sign": {"agree": 3, "disagree": 0}, "on_each_pair's_order": {"agree": 0, "disagree": 0, "too_close_to_tell": 3}, "mean_difference": -0.8, "mean_absolute_difference_as_percent_of_the_mean_size": 25.0, "mean_absolute_difference_in_changes_between_members_as_percent_of_their_mean_size": null}, "r²SCAN against HSE06": {"on_each_member's_sign": {"agree": 3, "disagree": 0}, "on_each_pair's_order": {"agree": 0, "disagree": 0, "too_close_to_tell": 3}, "mean_difference": -0.537, "mean_absolute_difference_as_percent_of_the_mean_size": 16.8, "mean_absolute_difference_in_changes_between_members_as_percent_of_their_mean_size": null}}}, {"quantity": "the formation energy of charge +1, in eV, from the site with its H, with atoms exchanged with their elements and the Fermi level at the valence edge of diamond", "methods_and_checks": ["Plane-wave PAW DFT, with waves that fade out about a cutoff of 510 eV and end at 561, the one k-point (¼, ¼, ¼) and 0.01 eV of Gaussian smearing. The meta-GGA r²SCAN and the screened hybrid HSE06 each relaxed all the atoms, at a fixed lattice. Each cell is a periodic stack of 200 to 350 atoms or so, and a charge's images are corrected for in a model of layered dielectrics. Each charge has the lowest form that a search found near that site with the charge kept at the defect. Where a level lies outside the stack's gap, one of its charges is only metastable, and may lie several eV over a form that gives its carrier to the bands. A layer's band edges are calculated apart, in the same functional on a k-mesh, and lined up by the potential at its inner atoms. They are the bulk material's, and lack a thin layer's confinement, though a monolayer's are those of the lone sheet. A crystal's have r²SCAN's shift from spin–orbit coupling, which nothing else has, and a glass's lie in the tails of its bands. Against 10 measured levels of dangling bonds at Si and SiC under SiO₂, HSE06 was 0.58 eV off on average (28% of the gap). That failed our check, as it did no better between like cases than predicting no change. On Si its +1/0 levels were on average 0.31 eV too low (28%), and its 0/−1 levels 0.13 eV too high (12%). On SiC those of a C adatom over a second-layer C, which may not be the measured centre, were 2.01 eV too high (62%). On the hollow site, which was tried afterwards, its +1/0 level was 0.43 eV too low (13%), and its 0/−1 level 0.92 eV too high (28%). Against 46 measured levels of main-group defects in bulk crystals, placed in the middle of such stacks' channels, HSE06 gave a value for 43, and was 0.13 eV off on average (7% of the gap). That missed our marks, but beat predicting no change between like cases. Against 24 measured levels of transition metals placed likewise, HSE06 was 0.18 eV off on average (13% of the gap). That passed our check. Against 9 measured levels in insulators, which are less surely assigned, HSE06 gave a value for 7, and was 0.54 eV off on average (8% of the insulator's calculated gap), mostly too low. That missed our marks, but beat predicting no change between like cases. Against 36 measured valence offsets at insulators, HSE06 was 0.73 eV off on average (36% of their size), mostly too low. That missed our marks, but beat predicting no change between like cases. HSE06's isotropic hyperfine couplings were a median of 22% from 9 measured ones. That missed our marks, but beat predicting no change between like cases."], "members": [{"member": "a dangling bond on C, backed by three C, 0.9 Å into the diamond from interface 1, diamond(111) under SiO₂ (at H201)", "HSE06": 2.3, "HISS": 2.21, "r²SCAN": 2.54}, {"member": "a dangling bond on C, backed by three C, 0.9 Å into the diamond from interface 1, diamond(111) under SiO₂ (at H202)", "HSE06": 2.21, "HISS": 2.13, "r²SCAN": 2.5}, {"member": "a dangling bond on C, backed by three C, 0.9 Å into the diamond from interface 2, diamond(111) under SiO₂ (at H203)", "HSE06": 2.22, "HISS": 2.13, "r²SCAN": 2.51}], "agreement": {"margin": 0.05, "all methods": {"on_each_member's_sign": {"agree": 3, "disagree": 0}, "on_each_pair's_order": {"agree": 0, "disagree": 0, "too_close_to_tell": 3}}, "HISS against HSE06": {"on_each_member's_sign": {"agree": 3, "disagree": 0}, "on_each_pair's_order": {"agree": 2, "disagree": 0, "too_close_to_tell": 1}, "mean_difference": -0.0867, "mean_absolute_difference_as_percent_of_the_mean_size": 3.9, "mean_absolute_difference_in_changes_between_members_as_percent_of_their_mean_size": 11.1}, "r²SCAN against HSE06": {"on_each_member's_sign": {"agree": 3, "disagree": 0}, "on_each_pair's_order": {"agree": 0, "disagree": 0, "too_close_to_tell": 3}, "mean_difference": 0.273, "mean_absolute_difference_as_percent_of_the_mean_size": 12.2, "mean_absolute_difference_in_changes_between_members_as_percent_of_their_mean_size": 55.6}}}, {"quantity": "the formation energy of charge 0, in eV, from the site with its H, with atoms exchanged with their elements", "methods_and_checks": ["Plane-wave PAW DFT, with waves that fade out about a cutoff of 510 eV and end at 561, the one k-point (¼, ¼, ¼) and 0.01 eV of Gaussian smearing. The meta-GGA r²SCAN and the screened hybrid HSE06 each relaxed all the atoms, at a fixed lattice. Each cell is a periodic stack of 200 to 350 atoms or so, and a charge's images are corrected for in a model of layered dielectrics. Each charge has the lowest form that a search found near that site with the charge kept at the defect. Where a level lies outside the stack's gap, one of its charges is only metastable, and may lie several eV over a form that gives its carrier to the bands. A layer's band edges are calculated apart, in the same functional on a k-mesh, and lined up by the potential at its inner atoms. They are the bulk material's, and lack a thin layer's confinement, though a monolayer's are those of the lone sheet. A crystal's have r²SCAN's shift from spin–orbit coupling, which nothing else has, and a glass's lie in the tails of its bands. Against 10 measured levels of dangling bonds at Si and SiC under SiO₂, HSE06 was 0.58 eV off on average (28% of the gap). That failed our check, as it did no better between like cases than predicting no change. On Si its +1/0 levels were on average 0.31 eV too low (28%), and its 0/−1 levels 0.13 eV too high (12%). On SiC those of a C adatom over a second-layer C, which may not be the measured centre, were 2.01 eV too high (62%). On the hollow site, which was tried afterwards, its +1/0 level was 0.43 eV too low (13%), and its 0/−1 level 0.92 eV too high (28%). Against 46 measured levels of main-group defects in bulk crystals, placed in the middle of such stacks' channels, HSE06 gave a value for 43, and was 0.13 eV off on average (7% of the gap). That missed our marks, but beat predicting no change between like cases. Against 24 measured levels of transition metals placed likewise, HSE06 was 0.18 eV off on average (13% of the gap). That passed our check. Against 9 measured levels in insulators, which are less surely assigned, HSE06 gave a value for 7, and was 0.54 eV off on average (8% of the insulator's calculated gap), mostly too low. That missed our marks, but beat predicting no change between like cases. Against 36 measured valence offsets at insulators, HSE06 was 0.73 eV off on average (36% of their size), mostly too low. That missed our marks, but beat predicting no change between like cases. HSE06's isotropic hyperfine couplings were a median of 22% from 9 measured ones. That missed our marks, but beat predicting no change between like cases."], "members": [{"member": "a dangling bond on C, backed by three C, 0.9 Å into the diamond from interface 1, diamond(111) under SiO₂ (at H201)", "HSE06": 2.25, "HISS": 2.29, "r²SCAN": 2.14}, {"member": "a dangling bond on C, backed by three C, 0.9 Å into the diamond from interface 1, diamond(111) under SiO₂ (at H202)", "HSE06": 2.23, "HISS": 2.27, "r²SCAN": 2.11}, {"member": "a dangling bond on C, backed by three C, 0.9 Å into the diamond from interface 2, diamond(111) under SiO₂ (at H203)", "HSE06": 2.23, "HISS": 2.27, "r²SCAN": 2.12}], "agreement": {"margin": 0.05, "all methods": {"on_each_member's_sign": {"agree": 3, "disagree": 0}, "on_each_pair's_order": {"agree": 0, "disagree": 0, "too_close_to_tell": 3}}, "HISS against HSE06": {"on_each_member's_sign": {"agree": 3, "disagree": 0}, "on_each_pair's_order": {"agree": 0, "disagree": 0, "too_close_to_tell": 3}, "mean_difference": 0.04, "mean_absolute_difference_as_percent_of_the_mean_size": 1.8, "mean_absolute_difference_in_changes_between_members_as_percent_of_their_mean_size": null}, "r²SCAN against HSE06": {"on_each_member's_sign": {"agree": 3, "disagree": 0}, "on_each_pair's_order": {"agree": 0, "disagree": 0, "too_close_to_tell": 3}, "mean_difference": -0.113, "mean_absolute_difference_as_percent_of_the_mean_size": 5.1, "mean_absolute_difference_in_changes_between_members_as_percent_of_their_mean_size": null}}}, {"quantity": "the formation energy of charge −1, in eV, from the site with its H, with atoms exchanged with their elements and the Fermi level at the valence edge of diamond", "methods_and_checks": ["Plane-wave PAW DFT, with waves that fade out about a cutoff of 510 eV and end at 561, the one k-point (¼, ¼, ¼) and 0.01 eV of Gaussian smearing. The meta-GGA r²SCAN and the screened hybrid HSE06 each relaxed all the atoms, at a fixed lattice. Each cell is a periodic stack of 200 to 350 atoms or so, and a charge's images are corrected for in a model of layered dielectrics. Each charge has the lowest form that a search found near that site with the charge kept at the defect. Where a level lies outside the stack's gap, one of its charges is only metastable, and may lie several eV over a form that gives its carrier to the bands. A layer's band edges are calculated apart, in the same functional on a k-mesh, and lined up by the potential at its inner atoms. They are the bulk material's, and lack a thin layer's confinement, though a monolayer's are those of the lone sheet. A crystal's have r²SCAN's shift from spin–orbit coupling, which nothing else has, and a glass's lie in the tails of its bands. Against 10 measured levels of dangling bonds at Si and SiC under SiO₂, HSE06 was 0.58 eV off on average (28% of the gap). That failed our check, as it did no better between like cases than predicting no change. On Si its +1/0 levels were on average 0.31 eV too low (28%), and its 0/−1 levels 0.13 eV too high (12%). On SiC those of a C adatom over a second-layer C, which may not be the measured centre, were 2.01 eV too high (62%). On the hollow site, which was tried afterwards, its +1/0 level was 0.43 eV too low (13%), and its 0/−1 level 0.92 eV too high (28%). Against 46 measured levels of main-group defects in bulk crystals, placed in the middle of such stacks' channels, HSE06 gave a value for 43, and was 0.13 eV off on average (7% of the gap). That missed our marks, but beat predicting no change between like cases. Against 24 measured levels of transition metals placed likewise, HSE06 was 0.18 eV off on average (13% of the gap). That passed our check. Against 9 measured levels in insulators, which are less surely assigned, HSE06 gave a value for 7, and was 0.54 eV off on average (8% of the insulator's calculated gap), mostly too low. That missed our marks, but beat predicting no change between like cases. Against 36 measured valence offsets at insulators, HSE06 was 0.73 eV off on average (36% of their size), mostly too low. That missed our marks, but beat predicting no change between like cases. HSE06's isotropic hyperfine couplings were a median of 22% from 9 measured ones. That missed our marks, but beat predicting no change between like cases."], "members": [{"member": "a dangling bond on C, backed by three C, 0.9 Å into the diamond from interface 1, diamond(111) under SiO₂ (at H201)", "HSE06": 5.44, "HISS": 6.02, "r²SCAN": 4.79}, {"member": "a dangling bond on C, backed by three C, 0.9 Å into the diamond from interface 1, diamond(111) under SiO₂ (at H202)", "HSE06": 5.44, "HISS": 6.03, "r²SCAN": 4.79}, {"member": "a dangling bond on C, backed by three C, 0.9 Å into the diamond from interface 2, diamond(111) under SiO₂ (at H203)", "HSE06": 5.42, "HISS": 6.01, "r²SCAN": 4.78}], "agreement": {"margin": 0.05, "all methods": {"on_each_member's_sign": {"agree": 3, "disagree": 0}, "on_each_pair's_order": {"agree": 0, "disagree": 0, "too_close_to_tell": 3}}, "HISS against HSE06": {"on_each_member's_sign": {"agree": 3, "disagree": 0}, "on_each_pair's_order": {"agree": 0, "disagree": 0, "too_close_to_tell": 3}, "mean_difference": 0.587, "mean_absolute_difference_as_percent_of_the_mean_size": 10.8, "mean_absolute_difference_in_changes_between_members_as_percent_of_their_mean_size": null}, "r²SCAN against HSE06": {"on_each_member's_sign": {"agree": 3, "disagree": 0}, "on_each_pair's_order": {"agree": 0, "disagree": 0, "too_close_to_tell": 3}, "mean_difference": -0.647, "mean_absolute_difference_as_percent_of_the_mean_size": 11.9, "mean_absolute_difference_in_changes_between_members_as_percent_of_their_mean_size": null}}}]}